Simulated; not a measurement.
{"formula": "RbZnIF2", "space_group": "Cmcm", "property": "spin–orbit splittings at the band edges", "method": {"name": "r²SCAN with spin–orbit coupling", "program": "dft", "known_error": "In our tests on 11 semiconductors with no atom heavier than tellurium, r²SCAN's split-off energies were typically 5% under the measured ones (in Carrier and Wei, arXiv:cond-mat/0403409), while its gaps are usually too narrow, and its spin splittings have had only one test against measurement (Sakano et al., arXiv:1205.3005)."}, "notes": ["The bands, and so the gap, were made self-consistent with spin–orbit coupling, with no atom moved.", "The crystal has an inversion, which with time reversal keeps every level twofold, so no band's spins are split.", "The remaining notes are on the crystal's structure and ground state.", "The gap of a halide in r²SCAN+rVV10 is typically 25 to 35% too narrow, by our tests.", "With spin–orbit coupling a gap in r²SCAN+rVV10 is usually too narrow, so it needn't be nearer the real one than the gap without."], "structure": {"cell": {"a": 6.7, "b": 13.595, "c": 5.688}, "sites": [["Rb", "4c", 0, 0.1081, 0.25], ["Zn", "4c", 0, 0.5396, 0.25], ["I", "4c", 0, 0.7291, 0.25], ["F", "8e", 0.3041, 0, 0]], "relaxed_in": "r²SCAN+rVV10", "starting_structure": "a calculated one from the Alexandria database"}, "values": {"r²SCAN_gap_without_the_coupling_eV": 3.66, "r²SCAN_gap_with_the_coupling_eV": 3.42, "valence_top_at": "Γ", "conduction_bottom_at": "Γ", "valence_spin_splitting_meV": 0, "valence_spin_splitting_coefficient_α_eV_Å": 0, "conduction_spin_splitting_meV": 0, "conduction_spin_splitting_coefficient_α_eV_Å": 0}, "ground_state": {"method": "r²SCAN+rVV10", "program": "dft", "energy_above_hull_meV_per_atom": 82, "magnetic_order": "none"}, "notes_on_the_results": {"notes": ["Without the coupling, neither edge is a threefold level that lies clear of the other bands, so no split-off energy is given."]}, "run_times": {"this_property": ["r²SCAN single point, 2 runs (10 atoms): 11 s (32 k-points) and 20 s (160 k-points) on 4 vCPUs (Intel Xeon).", "r²SCAN single point with band energies, 2 runs (10 atoms, 32 k-points): 15 s (bands at 19 k-points) and 23 s (bands at 57 k-points) on 4 vCPUs (Intel Xeon).", "r²SCAN+SOC single point with band energies (10 atoms, 32 k-points, with a search for the band edges over many further k-points): 22 s on 16 vCPUs (Intel Xeon).", "Together these used 10 vCPU-minutes."]}}